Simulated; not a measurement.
{"formula": "Sr2YAlTe5", "space_group": "Cmc2_1", "property": "point defect", "of": {"defect": "Sr on Y's site"}, "method": {"name": "HSE06 supercell at one k-point, with the atoms held where r²SCAN+rVV10 left them after a search in PBEsol, and corrected for its size", "program": "VASP 6.6.1, with our DFT code for the band gap and the permittivities, and pydefect 0.10.1 for the correction", "known_error": "This sort of defect wasn't checked systematically, but donors' levels deeper than 0.1 eV were 0.3 eV from measured ones on average, and anion vacancies' 0.5 eV; it binds localised holes less deeply than our study in r²SCAN, by up to 2 eV in the widest gaps."}, "notes": ["Charges from +1 to −1 were calculated, in a supercell of 54 atoms whose images lie 11.9 Å apart. There, at one mean-value k-point, away from Γ, VASP relaxed nine defect structures with PBEsol, and then, with r²SCAN+rVV10, the best at each charge that the defect held. A relaxation stops, often at its first step in the second functional, once it is predicted to gain under 4 meV more in the first or 8 meV in the second, and that gain is counted. One that runs out of steps may have up to 50 meV left. The size correction (after Kumagai and Oba) uses a static permittivity of 13.4 to 14.5 by axis.", "Only the nearest neighbours are listed, so longer bonds may be left out.", "A shallow level's depth isn't the hybrid's own, since the model takes its mass and permittivity from the study in r²SCAN.", "The remaining notes are on the crystal's structure and ground state.", "The gap in r²SCAN+rVV10 is typically 20 to 30% too narrow, by our tests.", "With spin–orbit coupling a gap in r²SCAN+rVV10 is usually too narrow, so it needn't be nearer the real one than the gap without."], "caution": "Some of these results are doubtful; see the notes after them.", "values": {"host_band_gap_eV": 1.76, "stable_charges": [0, -1], "further_charges_may_be_stable": true, "transition_levels": [{"charges": "0/-1", "above_valence_band_eV": 0.04, "below_conduction_band_eV": 1.73, "kind": "shallow acceptor"}]}, "structure": {"cell": {"a": 4.361, "b": 19.802, "c": 13.788}, "sites": [["Sr", "4a", 0, 0.1196, 0], ["Sr", "4a", 0, 0.1237, 0.3566], ["Y", "4a", 0, 0.2044, 0.6563], ["Al", "4a", 0, 0.4393, 0.255], ["Te", "4a", 0, 0.0429, 0.6451], ["Te", "4a", 0, 0.2945, 0.0046], ["Te", "4a", 0, 0.3124, 0.3172], ["Te", "4a", 0, 0.3554, 0.6767], ["Te", "4a", 0, 0.5014, 0.4177]], "relaxed_in": "r²SCAN+rVV10", "starting_structure": "a calculated one from the Alexandria database"}, "ground_state": {"method": "r²SCAN+rVV10", "program": "our DFT code", "energy_above_hull_meV_per_atom": 9, "magnetic_order": "none"}, "notes_on_the_results": {"notes": ["VASP then ran HSE06 on three of the defect's structures and on the perfect cell, with the atoms held. Those are the states that were stable in r²SCAN or might become so, and the hybrid hasn't tested any other charge. The valence-band top is the perfect cell's highest level, moved by r²SCAN's step from its k-point to the true top, and the gap of 1.8 eV is HSE06's by our DFT code. These values leave out spin–orbit coupling, which narrows the ground state's gap by 0.24 eV.", "As the Fermi level rises through the gap, the defect's charge goes from 0 to −1. (0/−1) is shallow: no deeper state of its hole was found, and a hydrogen-like model with a calculated band mass of 0.52 free-electron masses binds it by roughly 0.036 eV. No positive state was found to be stable in the gap (but no starting structure put a second hole into the first one's distortion).", "Counting from the valence-band top, the study from r²SCAN+rVV10's energies, in the same gap, has (0/−1) at 0.19 eV. That study's energy at a charge of 0 isn't plain r²SCAN's, whose self-interaction tends to spread a carrier. The trapped hole's energy is taken from its orbital, as calculated in the same structure without that carrier.", "At a charge of −1, it has 6 Te at 3.19 to 3.37 Å and 2 Al at 3.86 Å, where Y had 6 Te at 3.00 to 3.20 Å and 2 Al at 3.83 Å.", "These further numbers aren't settled. Another state at a charge of 0 isn't counted, since a carrier has a wide orbital, which in so small a cell gains too much by exchange with itself. If it is counted, then by HSE06's own states, at 0 and −1, (0/−1) lies 0.06 eV above the valence-band top. The energy of so spread a hole depends on the cell. At its one k-point, the perfect crystal's highest filled level lies 0.20 eV below the valence-band top, and the hole gains up to 0.07 eV by exchange with itself."]}, "run_times": {"this_property": ["Our DFT code, r²SCAN single point, 2 runs (18 atoms): 27 s (20 k-points) and 69 s (80 k-points) on 4 vCPUs (AMD EPYC).", "Our DFT code, r²SCAN single point with band energies (18 atoms, 20 k-points, bands at 54 k-points): 29 s on 16 vCPUs (AMD EPYC).", "Our DFT code, r²SCAN single point with band energies, 3 runs (18 atoms): from 31 s (20 k-points, bands at 10 k-points) to 64 s (60 k-points, bands at 4 k-points) on 4 vCPUs, summing to 2.1 min.", "Our DFT code, HSE06 single point (18 atoms, 24 k-points): 4.6 min on 32 vCPUs (Intel Xeon).", "Our DFT code, r²SCAN DFPT Γ-point phonons, permittivity and Born charges with their ground state (18 atoms, 24 k-points, 162-point k-mesh for the density and further k-points of its own for the field's response): 4.7 min on 16 vCPUs (Intel Xeon).", "pydefect, finite-size charge corrections, 14 runs: 1 to 4 s each on 4 vCPUs, summing to 38 s.", "Its runs, timed or not, include those on the perfect crystal, and the semilocal search for the defect's structures."]}}